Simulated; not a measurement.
{"material": "amorphous Bi₅₂Al₃₂Zr₁₆ oxide", "family": "optical oxide films and glasses", "design": {"base": "Bi", "second": "Zr", "second_percent": 16, "third": "Al", "third_percent": 32, "fourth": null, "fourth_percent": 0}, "nominal_atomic_percent": {"Al": 12.4, "Bi": 20.16, "O": 61.24, "Zr": 6.2}, "method": "One cell of this glass, which learned potentials quenched from the melt and DFT then relaxed. One cell's values scatter about the glass's. Springs kept the hot anions from pairing. So fast a quench leaves more disorder than a real glass has, and the composition may really crystallise or unmix. VASP then calculated the cells in r²SCAN+rVV10 at one k-point, without spin. A cell counts as relaxed if no force is over 0.15 eV/Å. A learned potential proposes how the ions follow a strain or a field, and directions in which it slides are pinned. That can leave one cell's modulus a fifth too high. The moduli are Voigt's averages, an upper bound. Neighbours are counted within 1.32 times the cation's usual distance to its three nearest anions, and their means are over the cations. The mean bond length averages each kind of bond's median. The formation energy is from the elements' crystals and molecules, whose runs had their own cutoff and k-meshes, with no correction. The electrons' responses are plain r²SCAN's. The spectrum is of independent electrons on a finer mesh, with the empty bands raised by HSE06's shift. Tauc's line is fitted where α is 30,000 to 200,000 per cm, and no gap is given where it ends well below the cells' lowest transitions. The index is at 633 nm, from ε∞ in a finite field, with that spectrum's dispersion.", "check_against_measurements": {"summary": "Against measurements on dense films and bulk glasses of oxides and oxynitrides, this method's mean error, and its root-mean-square error in a change, were: density 1% low and 5% (45 cases); Young's modulus 18% low and 21% (29 cases); index 1% high and 3% (34 cases); dielectric constant κ 3% low and 37% (76 cases); Tauc gap 13% low and 23% (31 cases, and 1 with no value). Over amorphous materials of all sorts, they were 1% high and 2% for 50 bond lengths, and 1% high and 13% for 53 coordination numbers. No formation energy or thermal conductivity was compared.", "properties": {"density": {"bar": "met", "least_change_taken_as_resolved": "12%"}, "Young's modulus": {"bar": "missed, with an error in a change of 21% (23% among films), against a bar of 11% and 64% for predicting no change", "least_change_taken_as_resolved": "26%"}, "refractive index": {"bar": "missed, with an error in a change of 4.1% among films, against a bar of 3.5% and 19% for predicting no change", "least_change_taken_as_resolved": "7%"}, "dielectric constant κ": {"bar": "missed, with an error in a change of 37% (45% among films), against a bar of 15% and 90% for predicting no change", "least_change_taken_as_resolved": "57%"}, "Tauc gap": {"bar": "missed, with an error in a change of 23%, against a bar of 9% and 39% for predicting no change", "least_change_taken_as_resolved": "26%"}, "mean bond length": {"bar": "missed, with an error in a change of 2.7% among films, against a bar of 2% and 22% for predicting no change", "least_change_taken_as_resolved": "4%"}, "mean coordination number": {"bar": "missed, with an error in a change of 13% (15% among films), against a bar of 10% and 69% for predicting no change", "least_change_taken_as_resolved": "17%"}}}, "atoms_in_the_cell": {"Al": 12, "Bi": 20, "O": 60, "Zr": 6}, "density_g_per_cm3": 6.792, "youngs_modulus_gpa": 71.99, "mean_coordination": 5.053, "mean_bond_length_angstrom": 2.101, "formation_energy_ev_per_atom": -2.315, "bulk_modulus_gpa": 49.158, "shear_modulus_gpa": 28.66, "failures": [], "structure_from_the_learned_potential": {"cubic_cell_side_angstrom": 11.426, "positions_angstrom": {"Al": [[0.668, 5.105, 3.312], [6.727, 3.469, 5.602], [7.796, 2.93, 11.27], [11.323, 7.748, 5.317], [5.249, 7.262, 5.696], [2.789, 7.039, 4.204], [2.692, 9.684, 2.274], [5.987, 10.084, 7.247], [1.458, 4.974, 5.98], [4.592, 3.988, 10.815], [9.24, 10.819, 7.07], [5.313, 6.757, 0.04]], "Bi": [[4.307, 9.498, 10.171], [5.013, 4.91, 2.946], [3.001, 9.552, 6.061], [10.427, 8.278, 1.831], [0.725, 8.841, 8.65], [8.164, 9.009, 4.879], [6.852, 5.298, 8.565], [3.421, 6.587, 8.221], [6.023, 9.263, 2.262], [1.328, 2.904, 10.825], [8.761, 8.484, 9.638], [11.257, 10.978, 3.949], [7.265, 1.56, 8.604], [1.928, 6.407, 0.814], [4.107, 3.077, 7.438], [2.083, 1.64, 3.08], [5.166, 1.134, 1.067], [10.596, 5.01, 8.963], [10.427, 3.255, 5.543], [7.961, 0.868, 3.538]], "O": [[6.787, 6.061, 10.711], [10.036, 2.176, 3.684], [6.008, 3.193, 0.179], [1.104, 10.835, 9.256], [9.642, 7.27, 5.5], [7.215, 10.782, 1.409], [5.188, 9.022, 6.089], [0.055, 6.455, 2.1], [9.601, 10.166, 10.671], [3.25, 7.416, 5.98], [1.183, 3.85, 4.664], [9.586, 11.002, 5.388], [9.099, 7.489, 0.093], [5.903, 1.626, 2.954], [3.44, 2.215, 1.652], [8.958, 4.325, 0.251], [5.315, 6.488, 7.308], [10.661, 1.081, 11.302], [2.347, 8.456, 1.045], [4.548, 6.614, 4.129], [2.992, 4.72, 6.746], [1.562, 11.04, 2.321], [9.227, 0.892, 8.021], [10.36, 4.846, 4.035], [6.498, 10.733, 4.29], [0.375, 3.871, 1.958], [8.719, 7.329, 2.739], [3.306, 0.585, 4.442], [8.479, 4.26, 5.858], [3.101, 8.923, 8.233], [2.711, 8.766, 3.799], [5.668, 8.523, 0.301], [6.261, 3.565, 7.322], [3.356, 2.88, 10.254], [0.927, 4.924, 10.094], [7.002, 7.236, 5.213], [7.821, 3.4, 9.475], [0.765, 8.736, 6.506], [4.309, 7.387, 10.067], [8.514, 2.085, 1.389], [4.862, 2.865, 5.39], [0.075, 4.969, 7.036], [2.428, 5.79, 2.86], [6.513, 4.796, 4.467], [6.112, 6.349, 1.747], [4.905, 4.653, 9.18], [7.755, 1.16, 10.641], [1.098, 6.437, 4.889], [5.203, 0.184, 6.832], [4.289, 10.437, 1.956], [0.369, 2.213, 9.045], [9.869, 10.82, 2.382], [7.242, 1.805, 5.344], [10.348, 7.147, 8.997], [7.736, 9.893, 6.919], [8.282, 4.77, 2.636], [10.245, 9.918, 8.176], [11.133, 8.862, 3.933], [4.131, 5.388, 0.386], [5.962, 9.821, 8.968]], "Zr": [[8.414, 5.812, 4.439], [8.024, 6.031, 0.991], [9.842, 3.542, 2.153], [9.001, 0.109, 0.599], [10.887, 0.452, 9.434], [5.204, 0.871, 4.933]]}}, "structure_relaxed_by_dft": {"cubic_cell_side_angstrom": 11.369, "positions_angstrom": {"Al": [[0.69, 5.078, 3.284], [6.669, 3.418, 5.574], [7.788, 2.921, 11.2], [11.268, 7.696, 5.313], [5.214, 7.23, 5.652], [2.778, 7.019, 4.163], [2.645, 9.681, 2.247], [5.942, 10.018, 7.212], [1.462, 4.939, 5.944], [4.584, 3.955, 10.757], [9.171, 10.782, 7.023], [5.295, 6.734, 0.043]], "Bi": [[4.258, 9.475, 10.157], [4.967, 4.865, 2.896], [2.955, 9.518, 6.048], [10.415, 8.263, 1.809], [0.715, 8.796, 8.67], [8.182, 8.923, 4.831], [6.846, 5.301, 8.491], [3.387, 6.551, 8.19], [5.969, 9.218, 2.304], [1.347, 2.845, 10.792], [8.7, 8.446, 9.557], [11.223, 10.953, 3.94], [7.213, 1.572, 8.521], [1.934, 6.384, 0.762], [4.076, 3.037, 7.457], [2.04, 1.723, 3.058], [5.165, 1.133, 1.064], [10.552, 4.916, 8.954], [10.388, 3.184, 5.536], [7.916, 0.845, 3.554]], "O": [[6.777, 6.074, 10.627], [10.084, 2.09, 3.624], [6.009, 3.201, 0.176], [1.108, 10.834, 9.206], [9.592, 7.206, 5.499], [7.157, 10.766, 1.437], [5.142, 8.988, 6.032], [0.05, 6.386, 2.069], [9.572, 10.126, 10.621], [3.223, 7.365, 5.942], [1.232, 3.817, 4.621], [9.511, 10.969, 5.342], [9.084, 7.473, 0.088], [5.855, 1.657, 2.974], [3.43, 2.263, 1.621], [8.974, 4.306, 0.225], [5.303, 6.491, 7.282], [10.605, 1.126, 11.267], [2.304, 8.469, 1.001], [4.536, 6.608, 4.074], [2.978, 4.69, 6.739], [1.507, 11.032, 2.278], [9.186, 0.926, 7.95], [10.326, 4.77, 4.001], [6.437, 10.666, 4.255], [0.441, 3.813, 1.928], [8.672, 7.327, 2.729], [3.217, 0.58, 4.455], [8.444, 4.194, 5.836], [3.059, 8.882, 8.218], [2.66, 8.746, 3.763], [5.635, 8.505, 0.307], [6.231, 3.54, 7.299], [3.393, 2.805, 10.164], [0.979, 4.89, 10.081], [6.969, 7.178, 5.184], [7.825, 3.405, 9.406], [0.755, 8.669, 6.513], [4.2, 7.345, 10.085], [8.459, 2.085, 1.39], [4.82, 2.842, 5.366], [0.062, 4.884, 6.98], [2.432, 5.761, 2.831], [6.489, 4.739, 4.431], [6.1, 6.318, 1.723], [4.877, 4.648, 9.127], [7.727, 1.154, 10.573], [1.086, 6.394, 4.847], [5.134, 0.179, 6.829], [4.247, 10.429, 1.962], [0.306, 2.259, 8.983], [9.802, 10.741, 2.391], [7.204, 1.747, 5.401], [10.291, 7.084, 8.926], [7.688, 9.836, 6.886], [8.259, 4.738, 2.601], [10.184, 9.892, 8.139], [11.055, 8.811, 3.939], [4.121, 5.342, 0.401], [5.934, 9.726, 8.933]], "Zr": [[8.366, 5.742, 4.417], [8.014, 6.012, 0.974], [9.829, 3.502, 2.128], [8.951, 0.114, 0.61], [10.806, 0.466, 9.389], [5.131, 0.852, 4.911]]}}, "run_times": ["melt and quench on the learned potential PET-MAD-S 1.6 (with VASP's single points, to correct its pressure), 6 runs (98 atoms): 6,775 to 7,266 s each on 4 vCPUs (AMD EPYC).", "r²SCAN+rVV10 relaxation in VASP, 6 runs (98 atoms): 485 to 1,410 s each on 16 vCPUs (AMD EPYC).", "r²SCAN response to a field in VASP, 4 runs (98 atoms): 1,575 to 5,441 s each on 16 vCPUs (AMD EPYC).", "r²SCAN response to a field in VASP (again, by damped steps, as the Born charges had missed their sum rule), with no result, 3 runs: 1,841 to 5,312 s each on 16 vCPUs (AMD EPYC, Intel Xeon).", "r²SCAN+rVV10 elastic constants in VASP, 6 runs (98 atoms): 570 to 1,005 s each on 16 vCPUs (AMD EPYC, Intel Xeon).", "HSE06 levels in VASP, 4 runs (98 atoms): 178 to 264 s each on 16 vCPUs (AMD EPYC, Intel Xeon).", "r²SCAN optical spectrum in VASP, 4 runs (98 atoms): 434 to 1,014 s each on 16 vCPUs (AMD EPYC, Intel Xeon).", "r²SCAN response to a field in VASP (again, by damped steps, as the Born charges had missed their sum rule) (98 atoms): 2,587 s on 16 vCPUs (AMD EPYC).", "r²SCAN+rVV10 force constants in VASP, 2 runs (98 atoms): 388 to 530 s each on 16 vCPUs (AMD EPYC, Intel Xeon)."]}